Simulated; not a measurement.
{"formula": "Zr5Sn3", "space_group": "P6_3/mcm", "property": "pair of antisites", "of": {"defect": "Sn and Zr on each other's sites", "ends_as": "another defect, in which an exchanged atom lies far from the site that it was given", "charge": 0}, "method": {"name": "r²SCAN supercell, relaxed in a fixed cell", "program": "dft", "known_error": "It wasn't checked against measurement; in our tests larger cells changed it by up to 0.52 eV, and may change it by more where the two atoms aren't neighbours or leave their sites."}, "notes": ["Two nearby atoms of unlike elements, from among Sn and Zr, were exchanged in a supercell of 48 atoms that repeats every 10.3 Å, and all atoms were relaxed in the fixed cell.", "An element's sites are numbered in the order in which the structure lists them.", "The values leave out spin–orbit coupling."], "structure": {"cell": {"a": 8.521, "c": 5.795}, "sites": [["Zr", "4d", "1/3", "2/3", 0], ["Zr", "6g", 0.2484, 0, 0.25], ["Sn", "6g", 0.6089, 0, 0.25]], "relaxed_in": "r²SCAN", "starting_structure": "a calculated one from the Materials Project"}, "values": {"energy_to_exchange_two_nearby_atoms_eV": 3.71}, "ground_state": {"method": "r²SCAN", "program": "dft", "energy_above_hull_meV_per_atom": 0, "magnetic_order": "none"}, "notes_on_the_results": {"notes": ["The cheapest pair is Sn–Zr2 (3.07 Å), whose exchange takes 3.71 eV.", "The exchanged Sn ends 2.1 Å from the site that it was given, so the energy is that of what the swap turns into, and not of a plain pair of antisites. The distances that shorten by 0.4 Å or more, to under 3.6 Å, are 4 Sn–Zr from 3.63 to 2.81 Å and 1 Sn–Zr from 5.13 to 3.18 Å. In all, 1 Sn and 1 Zr move by 0.7 to 2.1 Å.", "A learned potential (PET-OMat) gave DFT its first guesses, and found no other low minimum by pushing the atoms around this pair, leaving aside any in which it goes back. Also relaxed: Sn–Zr2 (3.14 Å), at the same energy; Sn–Zr2 (2.92 Å), 0.02 eV higher; Sn–Zr1 (3.00 Å), 0.48 eV higher. Part of that comparison is only on the relaxation's coarser k-points."]}, "run_times": {"this_property": ["The learned potential PET-OMat, relaxations of a supercell with an antisite pair (48 atoms, 4 defect positions): 43 s on 16 vCPUs (AMD EPYC).", "r²SCAN relaxation in a fixed cell, 5 runs (48 atoms, 3×3×3 k-mesh): from 55 s (5 steps) to 2.8 min (8 steps) on 16 vCPUs (AMD EPYC), summing to 9.1 min.", "r²SCAN single point, 12 runs: from 18 s (16 atoms, 384 k-points) to 5.5 min (48 atoms, 3×3×3 k-mesh, spin-polarised) on 16 vCPUs (AMD EPYC), summing to 40 min.", "r²SCAN single point (16 atoms, 81 k-points): 14 s on 4 vCPUs (AMD EPYC).", "Together these used 13 vCPU-hours.", "Its runs, timed or not, include those on the perfect crystal."]}}